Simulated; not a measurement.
{"formula": "Ag3Sn2Ge3P6", "space_group": "I-43m", "property": "Seebeck coefficient against doping and temperature", "of": {"carriers": "holes"}, "method": {"name": "Boltzmann equation at a constant relaxation time, on r²SCAN's bands with spin–orbit coupling", "program": "The DFT code and BoltzTraP2 26.3.1", "known_error": "In our tests on 18 doped crystals with gaps under 1 eV in r²SCAN, it missed 76 measured coefficients by 24 μV/K in the median, and nine in ten by under 100."}, "notes": ["BoltzTraP2 interpolated the bands from 140 k-points that symmetry leaves distinct, and misses further points near the edges by about 2 meV.", "The undoped values hang on the gap, and the coefficient above all on the assumption that electrons and holes have the same relaxation time.", "Each mass is that of one parabolic band with as many holes and the same conductivity or Seebeck coefficient. Those are of the holes alone, and count the undoped crystal's own among them.", "While one sign of carrier conducts, the coefficient depends on how the relaxation time changes with energy, and not on its length. The second set of values has scattering in proportion to the density of states, which in doped crystals missed measurements by more, nearly always falling short, and sometimes had the wrong sign.", "The highest power factor is sought among the dopings of 10¹⁷ to 10²¹ per cm³ that give the coefficient the carriers' own sign, and leave the Fermi level within 0.5 eV of the gap.", "Doping only moves the Fermi level in the static crystal's bands, which is crude at 10²¹ per cm³. Phonon drag and polarons are left out, and whether the crystal can be so doped or so heated isn't calculated."], "caution": "Some of these results are doubtful; see the notes after them.", "values": {"net_doping_per_cm3": [1e+18, 1e+19, 1e+20, 1e+21], "seebeck_coefficient_microvolt_per_K": {"300 K": [560, 431, 231, 36], "600 K": [-88, 103, 260, 64], "900 K": [-66, -35, 171, 78]}, "seebeck_coefficient_with_scattering_by_density_of_states_microvolt_per_K": {"300 K": [240, 442, 249, 40], "600 K": [-219, -128, 250, 79], "900 K": [-114, -99, 99, 100]}, "conductivity_over_relaxation_time_1e18_per_ohm_m_s": {"300 K": [0.044, 0.41, 4.1, 35], "600 K": [0.88, 0.87, 3.8, 33], "900 K": [3.5, 3.4, 4.6, 30]}, "undoped_seebeck_coefficient_microvolt_per_K": {"300 K": -246, "600 K": -109, "900 K": -69}, "undoped_seebeck_coefficient_with_scattering_by_density_of_states_microvolt_per_K": {"300 K": -501, "600 K": -224, "900 K": -116}, "undoped_conductivity_over_relaxation_time_1e18_per_ohm_m_s": {"300 K": 0.021, "600 K": 0.9, "900 K": 3.5}, "undoped_carriers_of_each_sign_per_cm3": {"300 K": 1.3e+17, "600 K": 7.4e+18, "900 K": 3.6e+19}, "fermi_level_below_the_valence_band_top_eV": {"300 K": [-0.14, -0.08, -0.01, 0.13], "600 K": [-0.2, -0.17, -0.07, 0.13], "900 K": [-0.21, -0.2, -0.12, 0.13]}, "conductivity_mass_in_electron_masses": {"300 K": [0.68, 0.68, 0.69, 0.81], "600 K": [0.74, 0.74, 0.75, 0.86], "900 K": [0.8, 0.8, 0.81, 0.94]}, "seebeck_mass_in_electron_masses": {"300 K": [2.9, 2.9, 2.7, 1.2], "600 K": [1.9, 1.9, 1.9, 1.1], "900 K": [1.5, 1.5, 1.5, 0.92]}, "highest_power_factor_over_relaxation_time_1e10_W_per_m_K2_s": {"300 K": 23, "600 K": 33, "900 K": 34}, "doping_at_that_power_factor_per_cm3": {"300 K": 2e+20, "600 K": 3e+20, "900 K": 4e+20}, "seebeck_coefficient_at_that_power_factor_microvolt_per_K": {"300 K": 183, "600 K": 181, "900 K": 158}, "gap_of_these_bands_eV": 0.32}, "structure": {"cell": {"a": 10.541}, "sites": [["Ag", "12e", 0.1941, 0, 0], ["Sn", "8c", 0.2064, 0.2064, 0.2064], ["Ge", "12d", 0.25, 0.5, 0], ["P", "24g", 0.1253, 0.1253, 0.6341]], "relaxed_in": "r²SCAN", "starting_structure": "a measured one from the Crystallography Open Database"}, "ground_state": {"method": "r²SCAN", "program": "dft", "energy_above_hull_meV_per_atom": 0, "magnetic_order": "none"}, "notes_on_the_results": {"notes": ["The undoped crystal's own electrons and holes change the coefficient by 10 μV/K or more up to 10¹⁸ per cm³ at 300 K, up to 10²⁰ at 600 K and up to 10²⁰ at 900 K, and the second set's often at heavier doping and lower temperature too. Those values, of which some even have their sign reversed, hang on the gap, and on giving electrons and holes the same relaxation time. r²SCAN usually makes a gap too narrow. HSE06 gives these bands a gap of 0.49 eV.", "The bands have a gap of 0.32 eV, against a gap of 0.33 eV without spin–orbit coupling.", "Within 0.3 eV of their top, the valence bands have maxima at a point near k = (0.75, 0.21, 0.21) (one valley, in one spin–orbit branch) and at a point near k = (0.77, 0.23, 0.21) (8 valleys, in one spin–orbit branch). Here k is in the reciprocal axes of the conventional cell. Valleys with a barrier of under 15 meV between them count as one. Where the coupling parts the spins, a valley that is named for a point may lie beside it.", "The remaining notes are on the crystal's structure and ground state.", "The ground state's band edges weren't searched for again with spin–orbit coupling, so its gap with that may be too wide.", "In r²SCAN, a gap as narrow as this crystal's is often half the real one, or less."]}, "run_times": {"this_property": ["r²SCAN+SOC single point with band energies, 4 runs (28 atoms, 32 k-points): from 71 s (bands at 8 k-points) to 2.3 min (bands at 64 k-points) on 16 vCPUs, summing to 6.9 min.", "BoltzTraP2, band interpolation and Boltzmann transport (28 atoms, 22 bands, 140 irreducible k-points): 5 s on 4 vCPUs (Intel Xeon).", "BoltzTraP2, band interpolation and search for valleys (28 atoms, 22 bands, 140 irreducible k-points): 3 s on 4 vCPUs (Intel Xeon).", "Together these used 1.8 vCPU-hours."]}}